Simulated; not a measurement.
{"title": "H₂O₂ breaking the Ge–Si back bond of (*Si)₂(*SiH)GeH, on Si(100)-(2×1), with one H on each dimer atom", "sort": "cleavage of a back bond", "process": "chemical etching, by neutral molecules or atoms in a vacuum, with no ions, light or solvent", "equation": "(*Si)₂(*SiH)GeH + H₂O₂(g) → (*Si)(*SiH)GeH(OH) + *Si(OH)", "notation": "A star marks an atom that is bound to the rest of the solid, a dot a dangling bond, and (g) one molecule or atom in the gas.", "surface": "Si(100)-(2×1), with one H on each dimer atom. Ge took the place of the reacting Si atom.", "molecules": ["H₂O₂, hydrogen peroxide"], "series": [{"series": "A molecule breaks one of a surface atom's bonds (the proton's relay: none; the surface: Si(100)-(2×1), with one H on each dimer atom; the site: 1; the bond: to *Si (a back bond); the atom's end groups: H; the atom's bonds to the solid: 3; the reacting element: Ge)", "what_changes": "the etchant", "here": "H₂O₂"}, {"series": "A molecule breaks one of a surface atom's bonds (the etchant: H₂O₂; the proton's relay: none; the surface: Si(100)-(2×1), with one H on each dimer atom; the site: 1; the atom's end groups: H; the atom's bonds to the solid: 3; the reacting element: Ge; the kind of bond: one to the solid)", "what_changes": "the bond", "here": "to *Si (a back bond)"}, {"series": "A molecule breaks one of a surface atom's bonds (the etchant: H₂O₂; the proton's relay: none; the surface: Si(100)-(2×1), with one H on each dimer atom; the site: 1; the bond: to *Si (a back bond); the atom's end groups: H; the atom's bonds to the solid: 3)", "what_changes": "the reacting element", "here": "Ge"}], "method": {"slab": "The slab was cut from the bulk crystal, with 7 atomic layers and an H-capped back. The lowest 2 layers and their H are held. For this record DFT relaxed all but the 32 held atoms of the slab's 80 (GeSi₅₅H₂₄), in a periodic cell of 10.87 by 10.87 Å at 90° (1.18 nm²) that is 25 Å high.", "dft": "Plane-wave PAW DFT, with a cutoff of 540 eV (around which the plane waves fade out), a 2×2 mesh of k-points shifted from Γ by 0.5 and 0.5 of a step, Gaussian smearing of 0.01 eV and a dipole correction. Each gas is one molecule in a box, at the same cutoff. Structures were converged on r²SCAN+rVV10's own forces, to 0.03 eV/Å unless a doubt says otherwise, by our optimiser, in which a learned potential only chooses the next point. Each energy is then a single point with a search for lower electronic states, magnetic ones included. The values in HSE06-D3(BJ), rev-vdW-DF2, RPBE and ωB97M-V are such single points on r²SCAN+rVV10's structures, and not those methods' own minima or saddles. RPBE has no dispersion term, so can put a state that dispersion binds, as it does a large adsorbed molecule, far too high. The values on a finer k-mesh are single points on the same structures.", "search": "Paths were searched with the potential PET-MAD (PET-MAD-S 1.6, learned from r²SCAN without spin), with D3(BJ) added. From 2 choices of reacting atoms it relaxed 112 poses with the bonds half made, tried to climb from 17 of them to saddles, and drove the bonds from 26 other starts, and found 1 path. One of the lowest paths was then tried in DFT. A path, or another reaction altogether, may exist. Beside those counts, a second search from 40 new starts, with another learned potential, offered DFT no further path. Paths that begin after some other reaction were refused. That was so for 2 of the first search's tries, so another reaction may come first. Products with no other broken bond were also sought from every side of the bond. A further try sought open lines along which to lead the etchant to the bond, but none looked promising in PET-MAD, so DFT followed none.", "zero_point_terms": "They are harmonic, from the vibrations of 14 atoms at and around the reacting bonds, with all the others held.", "warnings": "The optimiser's points go through the program's interface for dynamics, which can warn of a trajectory's energy whenever the search jumps to an unrelated structure. A real change of electronic state at a given structure shows against its single point, and is then listed as a doubt."}, "known_errors": ["Where 17 saddles from the same search were set against experiments, mostly for small molecules on silicon and metals, r²SCAN+rVV10's energy from the gas was off by 0.38 eV on average (70% of their mean size), and too low in 16. Against seven measured activation energies of eliminations from silanes, halodisilanes and germanes in the gas, r²SCAN+rVV10 with zero-point terms was off by 0.18 eV on average (8%), and missed our mark on the changes between like reactions (0.28 eV off, or about 100% of their mean size). On those molecules ωB97M-V (7%) and CCSD(T) (5%) met our marks. The highest step of one atom's removal didn't predict the measured activation energies of eight whole etches of Si and SiO₂, and missed our mark. Three of those, all by halogens or their atoms, had a stage for which no path to a stable product was found, and the other five were off by 0.8 eV on average (about 80%).", "In a random 44 steps with a whole barrier, a harder search from another seed moved that by a mean 0.04 eV (3%), and lowered no highest saddle by over 0.05 eV, but in two it found only a barrier 0.3 or 0.5 eV (5 or 48%) higher. Of eight with a partial or stray path, it lowered one by 1.05 eV (75% of those barriers' mean). Of 11 with no barrier, it gave a saddle in one. ", "Energies are electronic ones, extrapolated to no smearing, with no zero-point, thermal or entropy terms and no spin–orbit coupling. They hold for this slab and coverage, and the slab's size wasn't varied for this case."], "doubts": ["In this step both of the molecule's halves form new bonds. A step in which one atom is taken and the rest escapes as a radical wasn't searched, and may be easier.", "This is the flat monohydride, whereas a wafer that was last cleaned in HF is rougher and richer in H."], "reacting_bonds": {"mechanism_searched": "The reacting Ge atom gains OH, and the Si atom from which it parts gains OH.", "where_the_product's_search_began": "directly", "bonds_to_form": ["Ge49–O81", "Si48–O82"], "bonds_to_break": ["O81–O82", "Ge49–Si48"]}, "outcome": "No path for this step was found, so the barrier is unknown. The search ended thus: “The search hadn't ended after 540 DFT calculations.” The product is the lowest that a separate search with the potential found, relaxed by DFT.", "values": [{"quantity": "barrier", "definition": "No path was found.", "eV": null}, {"quantity": "adsorption energy", "definition": "The energy of the adsorbed complex less that of the reactants apart. It's negative where the gas binds, before it reacts. Only places near the reacting sites were searched.", "eV": {"r²SCAN+rVV10": -0.31, "HSE06-D3(BJ)": -0.27, "rev-vdW-DF2": -0.27, "RPBE": 0.15, "ωB97M-V": -0.3, "r²SCAN+rVV10 on a finer k-mesh": -0.31}, "agreement": "The slab's 4 methods with dispersion agree on the sign, and span 0.04 eV, or 13% of r²SCAN+rVV10's value. RPBE, without dispersion, has the opposite sign to r²SCAN+rVV10.", "zero_point_term_to_add_eV": {"r²SCAN+rVV10": 0.04}}, {"quantity": "reaction energy", "definition": "The energy of the surface after the step less that of the reactants apart. It's negative where the step releases energy.", "eV": {"r²SCAN+rVV10": -3.48, "HSE06-D3(BJ)": -3.27, "rev-vdW-DF2": -3.28, "RPBE": -2.61, "ωB97M-V": -3.49, "r²SCAN+rVV10 on a finer k-mesh": -3.47}, "agreement": "The slab's 4 methods with dispersion agree on the sign, and span 0.22 eV, or 6% of r²SCAN+rVV10's value. RPBE, without dispersion, has the same sign as r²SCAN+rVV10.", "zero_point_term_to_add_eV": {"r²SCAN+rVV10": 0.05}}], "states": {"about": "All of these are r²SCAN+rVV10's, unless a key names another method. An atom's number is its place in the cell, and a bonded neighbour is any atom within about 1.3 times the sum of the covalent radii, which at a saddle can be a mere contact. Energies count from the surface before the step, with any arriving gas far away. Stiff vibrations are the harmonic ones above 1300 cm⁻¹, of the atoms around the reacting bonds alone. Bader's charges are left out where their basins were doubtful, and on a slab with covalent bonds between like atoms, where their signs can mislead. Löwdin's are on another scale, and are too positive by the electrons that their orbitals miss, as their mean shows. A slab's gap and edges are those of the whole thin slab at its k-points, surface states and underside included, so they aren't the material's own. Those points omit Γ, so they can overstate even the slab's gap, and serve only to compare states. Where a molecule has no bound empty level, its LUMO is a state of its box. The dipole is the whole cell's, and is positive where its positive end is on top.", "in_order": [{"state": "the surface before the step", "is": "a minimum", "lengths_Å": {"Ge49–Si48": 2.39}, "stiff_vibrations_per_cm": [2065, 2158, 2160], "bonded_neighbours_Å": {"Si48": "Si36 2.35, Si56 2.35, Si33 2.38, Ge49 2.39", "Ge49": "H73 1.54, Si48 2.39, Si41 2.39, Si52 2.45"}, "loewdin_charges_e": {"Si48": 0.04, "Ge49": 0.03, "mean of all atoms": 0.04}, "gap_eV": {"r²SCAN+rVV10": 1.7, "HSE06-D3(BJ)": 2.12}, "band_edges_from_the_vacuum_eV": {"r²SCAN+rVV10": {"highest_filled": -5.23, "lowest_empty": -3.53}, "HSE06-D3(BJ)": {"highest_filled": -5.47, "lowest_empty": -3.34}}, "dipole_e_Å": 0.04}, {"state": "the arriving gas", "is": "a molecule of H₂O₂", "lengths_Å": {"O81–O82": 1.45}, "stiff_vibrations_per_cm": [1335, 1441, 3755, 3759], "bonded_neighbours_Å": {"O81": "H83 0.97, O82 1.45", "O82": "H84 0.97, O81 1.45"}, "loewdin_charges_e": {"O81": -0.36, "O82": -0.36, "mean of all atoms": 0.04}, "homo_lumo_gap_eV": {"r²SCAN+rVV10": 5.96, "HSE06-D3(BJ)": 7.36}}, {"state": "the adsorbed complex", "is": "a minimum off the path, the lowest that was found with the gas whole, which may lie at another site", "energy_eV": -0.31, "lengths_Å": {"O81–O82": 1.45, "H84–H80": 1.8, "H83–H77": 1.94}, "stiff_vibrations_per_cm": [1358, 1425, 2095, 2113, 2158, 3635, 3656], "bonded_neighbours_Å": {"H77": "Si53 1.50", "H80": "Si56 1.50", "O81": "H83 0.97, O82 1.45", "O82": "H84 0.97, O81 1.45", "H83": "O81 0.97", "H84": "O82 0.97"}, "loewdin_charges_e": {"H77": -0.07, "H80": -0.09, "O81": -0.35, "O82": -0.34, "H83": 0.42, "H84": 0.42, "mean of all atoms": 0.04}, "gap_eV": {"r²SCAN+rVV10": 1.69, "HSE06-D3(BJ)": 2.12}, "dipole_e_Å": -0.03}, {"state": "the surface after the step", "is": "a minimum", "energy_eV": -3.48, "lengths_Å": {"Ge49–O81": 1.84, "Si48–O82": 1.65, "O81–O82": 2.53, "Ge49–Si48": 3.85}, "stiff_vibrations_per_cm": [2022, 2151, 2158, 3157, 3831], "bonded_neighbours_Å": {"Si48": "O82 1.65, Si33 2.33, Si56 2.35, Si36 2.40", "Ge49": "H73 1.55, O81 1.84, Si52 2.40, Si41 2.48", "O81": "H83 0.96, Ge49 1.84", "O82": "H84 0.99, Si48 1.65"}, "loewdin_charges_e": {"Si48": 0.6, "Ge49": 0.51, "O81": -0.71, "O82": -0.75, "mean of all atoms": 0.04}, "gap_eV": {"r²SCAN+rVV10": 1.83, "HSE06-D3(BJ)": 2.27}, "band_edges_from_the_vacuum_eV": {"r²SCAN+rVV10": {"highest_filled": -5.01, "lowest_empty": -3.17}, "HSE06-D3(BJ)": {"highest_filled": -5.26, "lowest_empty": -2.99}}, "dipole_e_Å": 0.21}]}, "structures": {"about": "Positions in Å of the reacting groups and the atoms that hold them, with the vacuum along +z. The minima and saddles are r²SCAN+rVV10's. The slab is periodic in its plane, so two bonded atoms may be printed a cell apart.", "the surface before the step": "Si33 0.00 5.44 12.48; Si36 2.72 2.72 12.24; Si41 4.17 6.74 13.72; Si48 1.42 3.99 13.72; Ge49 3.22 4.93 14.98; Si52 4.95 3.20 14.95; Si56 0.50 2.20 14.94; H73 2.83 5.32 16.41", "the surface after the step": "Si33 -0.12 5.41 12.32; Si36 2.72 2.84 12.34; Si41 4.25 6.67 13.89; Si48 1.17 4.06 13.71; Ge49 4.28 5.03 15.75; Si52 5.28 2.98 15.02; Si56 0.46 2.19 14.95; H73 5.26 5.61 16.80; O81 2.82 4.74 16.82; O82 1.57 5.32 14.71; H83 2.86 5.28 17.62; H84 1.82 5.12 15.64"}, "run_times": ["r²SCAN+rVV10 relaxation, with the learned potential PET-MAD choosing the steps, 13 runs (80 to 84 atoms): 42 to 187 s each on 16 vCPUs (AMD EPYC, AMD EPYC 9755, Intel Xeon, Intel Xeon 6975P-C).", "r²SCAN+rVV10 single point, with a search for lower electronic states, 19 runs (80 to 84 atoms): 64 to 622 s each on 16 vCPUs (AMD EPYC, Intel Xeon, Intel Xeon 6975P-C, Intel Xeon Platinum 8488C).", "search for the step's paths with the learned potential PET-MAD and D3(BJ), 2 runs (84 atoms): 3,105 to 5,792 s each on 16 vCPUs (AMD EPYC).", "starts for a second search with the learned potential PET-MAD and D3(BJ), 2 runs (84 atoms): 271 to 281 s each on 8 vCPUs (AMD EPYC).", "searches for saddles and their ends with a learned potential, and not DFT, 2 runs (84 atoms): 147 to 219 s each on one shared H100.", "r²SCAN+rVV10 relaxation of a molecule in the DFT code, with the learned potential PET-MAD choosing the steps (4 atoms): 34 s on 8 vCPUs (Intel Xeon).", "r²SCAN+rVV10 single point of a molecule in the DFT code, with a search for lower electronic states, 2 runs (4 atoms): 22 s each on 8 vCPUs (AMD EPYC).", "r²SCAN+rVV10 search for saddles and their ends in the DFT code, with the learned potential PET-MAD choosing the steps, 2 runs (84 atoms): 1,175 to 16,076 s each on 16 vCPUs (Intel Xeon).", "search for the lowest product with the learned potential PET-MAD and D3(BJ) (84 atoms): 444 s on 16 vCPUs (AMD EPYC).", "rev-vdW-DF2 single point of a molecule in the DFT code, with a search for lower electronic states (4 atoms): 14 s on 8 vCPUs (AMD EPYC).", "RPBE single point of a molecule in the DFT code, with a search for lower electronic states (4 atoms): 11 s on 8 vCPUs (AMD EPYC).", "HSE06-D3(BJ) single point of a molecule in the DFT code, with a search for lower electronic states (4 atoms): 21 s on 8 vCPUs (AMD EPYC).", "ωB97M-V single point of a molecule in the DFT code, with a search for lower electronic states (4 atoms): 61 s on 8 vCPUs (AMD EPYC).", "rev-vdW-DF2 single point, with a search for lower electronic states, 3 runs (80 to 84 atoms): 34 to 120 s each on 16 vCPUs (AMD EPYC, Intel Xeon).", "RPBE single point, with a search for lower electronic states, 3 runs (80 to 84 atoms): 42 to 65 s each on 16 vCPUs (Intel Xeon, Intel Xeon 6975P-C).", "HSE06-D3(BJ) single point, with a search for lower electronic states (80 atoms): 14 s on one H200.", "ωB97M-V single point, with a search for lower electronic states (80 atoms): 34 s on one H200.", "HSE06-D3(BJ) single point, with a search for lower electronic states, 2 runs (84 atoms): 15 s each on one H100.", "ωB97M-V single point, with a search for lower electronic states, 2 runs (84 atoms): 38 to 48 s each on one H100.", "r²SCAN+rVV10 force constants by finite differences in the DFT code, 7 runs (80 to 84 atoms): 419 to 3,123 s each on 16 vCPUs (AMD EPYC, Intel Xeon, Intel Xeon 6975P-C).", "r²SCAN+rVV10 force constants by finite differences in the DFT code (4 atoms): 80 s on 8 vCPUs (AMD EPYC).", "rev-vdW-DF2 single points on 3 structures in the DFT code, with a search for lower electronic states (84 atoms): 267 s on 16 vCPUs (AMD EPYC).", "RPBE single points on 3 structures in the DFT code, with a search for lower electronic states (84 atoms): 96 s on 16 vCPUs (AMD EPYC).", "HSE06-D3(BJ) single points on 3 structures in the DFT code, with a search for lower electronic states (84 atoms): 48 s on one H100.", "r²SCAN+rVV10 single points on 3 structures in the DFT code, with a search for lower electronic states (84 atoms): 1,037 s on 16 vCPUs (Intel Xeon Platinum 8488C).", "single points of a molecule or a capped cluster in HSE06-D3(BJ), ωB97M-V, r²SCAN+rVV10, in a triple-zeta basis, in the DFT code, 4 runs (4 to 32 atoms): 7 to 331 s each on 8 vCPUs (AMD EPYC, Intel Xeon).", "search for open lines to the bond with the learned potential PET-MAD and D3(BJ) (84 atoms): 548 s on 16 vCPUs (Intel Xeon).", "search for an intact product with the learned potential PET-MAD and D3(BJ) (84 atoms): 384 s on 16 vCPUs (Intel Xeon)."]}